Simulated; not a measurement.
{"formula": "MnGe2Te4", "space_group": "R-3m", "property": "lattice thermal conductivity", "of": {"temperature_K": 300}, "method": {"name": "the phonons' Boltzmann equation with three-phonon, four-phonon and isotope scattering but none by electrons or spins, and wave-like tunnelling between branches, on forces from r²SCAN+rVV10", "program": "The DFT code, phono3py 4.13 and FourPhonon 1.3, with our own scripts for the force constants", "known_error": "In our test on six metals, against the lattice's part in published calculations that have the electrons' scattering, three came within 15% and three were about 2 to 4 times too high, and four carbides and nitrides that we checked for their high values were 4 to 9 times too high."}, "notes": ["The crystal is taken as perfectly ordered, and any mixing of its elements on one kind of site, as in a solid solution, would usually lower the conductivity, and greatly if their masses differ widely.", "The conductivity is a mean over directions, for the perfect lattice as it is at 0 K, whether or not that survives to this temperature.", "The force constants were fitted to the forces in 28 randomly displaced supercells, without the long-range forces of Born charges, which need a gap.", "Across weak bonds the value is the least sure: in three layered crystals, other random supercells moved it by 11 to 24%, and the ratio of the best direction to the worst by up to 37%.", "The strongest bonds set the cubic forces' share, which says little of a loosely held atom.", "The carriers' medians are weighted by the heat that each mode carries, and that of the free path needn't be the product of the other two. These medians follow whichever modes still carry the heat, so more scattering can raise them.", "The carriers' speed along a direction is only its part that way, and the figures that name no direction are of the mean.", "Branches are counted from the lowest at each wavevector.", "The phonons' mesh has 1,521 wavevectors, and a listed mode's share of the heat is that of all its equivalent wavevectors together. The modes nearest Γ also stand for the longer waves that the mesh misses, so their shares, and those of the lowest frequencies, depend on the mesh. The four-phonon rates are sampled at random, so the lifetime and share of a mode that is scattered mostly that way can be far off.", "Tunnelling between branches is in the conductivity, and is left out of the shares of the heat and of the medians.", "An element's sites are numbered in the order in which the structure lists them.", "The heat capacity and the diffusivity too are the vibrations' alone.", "The supercells' electrons are smeared by 0.2 eV, which weakens any anomaly that comes from the Fermi surface.", "Wavevectors q are in the reciprocal axes of the conventional cell.", "The values leave out spin–orbit coupling.", "The remaining notes are on the crystal's structure and ground state.", "r²SCAN+rVV10 can give a metal moments that are too large, or that the real one lacks, and can choose the wrong order."], "caution": "Some of these results are doubtful; see the notes after them.", "structure": {"cell": {"a": 3.988, "c": 41.307}, "sites": [["Mn", "3a", 0, 0, 0], ["Ge", "6c", 0, 0, 0.2434], ["Te", "6c", 0, 0, 0.1263], ["Te", "6c", 0, 0, 0.3706]], "relaxed_in": "r²SCAN+rVV10", "starting_structure": "a calculated one from the Alexandria database"}, "values": {"conductivity_W_per_m_K": 3.2, "conductivity_by_axis_W_per_m_K": {"a": 4.4, "b": 4.4, "c": 0.62}, "isotopically_pure_conductivity_W_per_m_K": 3.3, "conductivity_in_100_nm_grains_W_per_m_K": 2.5, "conductivity_by_axis_within_one_100_nm_grain_W_per_m_K": {"a": 3.5, "b": 3.5, "c": 0.45}, "frequency_below_which_heat_is_carried_in_100_nm_grains_cm-1": {"50%": 55, "90%": 81}, "percent_of_heat_by_the_lowest_three_branches_in_100_nm_grains": 53, "lattice_thermal_diffusivity_mm2_per_s": 2.1, "isochoric_heat_capacity_MJ_per_m3_K": 1.48, "heat_carriers": {"median_free_path_nm": 19, "median_speed_km_per_s": 1.4, "median_lifetime_ps": 13, "percent_of_heat_capacity_that_carries_half_the_heat": 5.2}, "heat_carriers_along_the_best_direction": {"median_speed_km_per_s": 1.2, "median_lifetime_ps": 13, "percent_of_heat_capacity_that_carries_half_the_heat": 3.4}, "heat_carriers_along_the_worst_direction": {"median_speed_km_per_s": 0.72, "median_lifetime_ps": 20, "percent_of_heat_capacity_that_carries_half_the_heat": 0.47}, "frequency_below_which_heat_is_carried_cm-1": {"50%": 52, "90%": 78}, "percent_of_heat_by_frequency_cm-1": {"0 to 10": 1, "10 to 20": 8, "20 to 30": 13, "30 to 40": 8, "40 to 50": 15, "50 to 60": 19, "60 to 70": 18, "70 to 80": 8, "80 to 90": 5, "over 90": 4}, "percent_of_heat_by_branch": {"1": 17, "2": 20, "3": 21, "4": 10, "5": 6, "6": 7, "7 to 21": 20}, "modes_that_carry_the_most_heat": [{"branch": 3, "at": "q = (1/13, 0, 0)", "equivalent_wavevectors": 6, "frequency_cm-1": 26, "speed_km_per_s": 3.3, "lifetime_ps": 31, "percent_of_heat": 2.1}, {"branch": 3, "at": "q = (1/13, 0, 1/3)", "equivalent_wavevectors": 6, "frequency_cm-1": 26, "speed_km_per_s": 3.2, "lifetime_ps": 32, "percent_of_heat": 1.8}, {"branch": 3, "at": "q = (0, 1/13, 1/3)", "equivalent_wavevectors": 6, "frequency_cm-1": 27, "speed_km_per_s": 3.2, "lifetime_ps": 26, "percent_of_heat": 1.4}, {"branch": 2, "at": "q = (0, 1/13, 1/3)", "equivalent_wavevectors": 6, "frequency_cm-1": 16, "speed_km_per_s": 2.0, "lifetime_ps": 56, "percent_of_heat": 1.2}, {"branch": 2, "at": "q = (1/13, 0, 0)", "equivalent_wavevectors": 6, "frequency_cm-1": 16, "speed_km_per_s": 2.0, "lifetime_ps": 40, "percent_of_heat": 1.0}, {"branch": 3, "at": "q = (1/13, 0, 2/3)", "equivalent_wavevectors": 6, "frequency_cm-1": 27, "speed_km_per_s": 2.9, "lifetime_ps": 26, "percent_of_heat": 0.9}, {"branch": 2, "at": "q = (0, 1/13, 2/3)", "equivalent_wavevectors": 6, "frequency_cm-1": 17, "speed_km_per_s": 1.9, "lifetime_ps": 54, "percent_of_heat": 0.8}, {"branch": 3, "at": "q = (0, 0, 1/3)", "equivalent_wavevectors": 2, "frequency_cm-1": 7, "speed_km_per_s": 2.5, "lifetime_ps": 200, "percent_of_heat": 0.7}], "heat_capacity_weighted_anharmonic_linewidth_percent_of_frequency": 1.3, "cubic_forces_at_classical_thermal_displacements_percent_of_harmonic": 23, "four_phonon_percent_of_heat_carrying_phonons_scattering": 17, "tunnelling_percent_of_conductivity": 2}, "ground_state": {"method": "r²SCAN+rVV10", "program": "dft", "energy_above_hull_meV_per_atom": 5, "magnetic_order": "antiferromagnetic"}, "notes_on_the_results": {"notes": ["The forces are those of the antiferromagnetic state that was calculated, at 0 K. Its spins then have less symmetry than the crystal, so the fit averages the force constants over their domains, and misses the harmonic forces by 3.3%. Heat that the spins carry is left out, and so is their scattering of phonons. That scattering would lower the lattice's part, above all where the spins are disordered.", "In r²SCAN+rVV10 the crystal has no gap, or one of under 0.1 eV. Heat that electrons carry, which is most of a good metal's, is left out, and so is their scattering of phonons. In our test, InAs, InSb and black phosphorus, whose calculated gaps are under 0.1 eV, came within 13% of their measured conductivities. Cu, TiC and θ-TaN came within 15% of the lattice's part in published calculations that have that scattering, but W was 4 times as high. Al was about 2 to 3.5 times as high as published even without it. TiN, HfN, TaC and NbC, which were checked for their high values, were 4 to 9 times as high as published lattice parts.", "The conductivity would be 27% higher without four-phonon scattering, and 7% lower in the relaxation-time approximation.", "Our own correction for the longest sound waves, which phono3py's mesh samples poorly, gives 5% of the conductivity.", "The grains' walls are taken to scatter every phonon. The conductivity in grains includes 0.08 W/(m K) of tunnelling, which was calculated again with the walls' scattering added to the modes' widths. The values by axis within one grain include tunnelling.", "By the fitted force constants, the lowest optical mode at Γ is 33 cm⁻¹, moving the atoms mostly perpendicular to c, with 63% of its kinetic energy on Te (61% on Te1) and 37% on Ge; and the lowest mode of the waves that double the cell, at q = (0, 0, 3/2), is 12 cm⁻¹, moving the atoms mostly perpendicular to c, with 73% of its kinetic energy on Te (42% on Te2 and 31% on Te1) and 18% on Ge. Under 40 cm⁻¹ the fit can be off by tens of cm⁻¹, and can hide a weak instability. A mode can be low because its atoms are heavy, so these shares needn't show which atom is held most loosely.", "A separate calculation of its harmonic spectrum, by frozen waves, found no imaginary mode at its own wavevectors.", "The remaining notes are on the crystal's structure and ground state.", "A non-collinear magnetic order, of which none was calculated, is likely to be lower.", "In its magnetic order, a distortion strains the crystal by up to 0.4% and shifts atoms by up to 0.04 Å, which is averaged out in the structure that is given."]}, "run_times": {"this_property": ["Drawing of randomly displaced supercells: 2 s on 4 vCPUs (AMD EPYC).", "r²SCAN+rVV10 single point, 32 runs (spin-polarised): from 2.0 min (84 atoms, 12 k-points) to 6.4 min (140 atoms, 12 k-points) on 16 vCPUs (AMD EPYC), summing to 2.0 h.", "phono3py and FourPhonon, phonon Boltzmann transport with three-phonon scattering and randomly sampled four-phonon processes, after a fit of force constants to given forces (7 atoms, 1,521 three-phonon q-points): 6.8 min on 16 vCPUs (AMD EPYC).", "Together these used 34 vCPU-hours."]}}